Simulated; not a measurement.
{"formula": "TlNbF6", "space_group": "Fm-3m", "property": "band gap", "method": {"name": "HSE06, without phonons or spin–orbit coupling, but for the values that name the coupling", "program": "dft", "known_error": "We have no test on such crystals, and in our tests on other compounds of early transition metals HSE06 was usually wider than the measured gap, mostly an edge of absorption, by 0.4 to 1.0 eV."}, "notes": ["The change that spin–orbit coupling makes to the gap is from HSE06 made self-consistent with it.", "In our tests on five halides of Tl or Pb, HSE06's gap with the coupling was 0.4 to 1.0 eV narrower than the measured one."], "caution": "The crystal's structure or ground state is in some doubt; see the notes after the results.", "structure": {"cell": {"a": 9.423}, "sites": [["Tl", "4a", 0, 0, 0], ["Nb", "4b", 0.5, 0.5, 0.5], ["F", "24e", 0.2978, 0, 0]], "relaxed_in": "r²SCAN", "starting_structure": "a calculated one from the Open Quantum Materials Database"}, "values": {"band_gap_eV": 5.39, "gap_type": "direct", "valence_top_at": "L", "conduction_bottom_at": "L", "least_direct_gap_eV": 5.39, "band_gap_with_spin_orbit_eV": 5.35, "least_direct_gap_with_spin_orbit_eV": 5.35}, "ground_state": {"method": "r²SCAN", "program": "dft", "energy_above_hull_meV_per_atom": 32, "band_gap_eV": 4.61, "band_gap_with_spin_orbit_eV": 4.56, "magnetic_order": "none"}, "notes_on_the_results": {"notes": ["The remaining notes are on the crystal's structure and ground state.", "The crystal lies 32 meV per atom above another structure of this formula, one from our own calculations in space group R-3."]}, "run_times": {"this_property": ["HSE06 single point with band energies, 2 runs (8 atoms): 6 s (16 k-points, bands at 1 k-point) and 8 s (3×3×3 k-mesh, bands at 3 k-points) on 16 vCPUs (AMD EPYC).", "HSE06+SOC single point with band energies (8 atoms, 16 k-points, bands at 1 k-point): 19 s on 16 vCPUs (AMD EPYC).", "Together these used 8.8 vCPU-minutes."]}}